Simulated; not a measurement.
{"material": "amorphous Al₅₈Si₂₂Sr₂₀ oxide", "nominal_atomic_percent": {"Al": 23.11, "O": 60.16, "Si": 8.76, "Sr": 7.97}, "how_its_cells_were_made": "The learned potential PET-MAD-S 1.6 cooled 6 melts of about 102 atoms (starting temperature 3700 to 4500 K) at 81 to 99 K/ps, with its pressure corrected to DFT's, to 45% of their starting temperature, and then to 300 K in a few ps. VASP, in r²SCAN+rVV10 without spin, then relaxed each glass's atoms and volume at 0 K. Springs kept the hot anions from pairing. So fast a quench leaves more disorder than a real glass has, and the composition may really crystallise or unmix.", "cell": "Number 2 of 6. One cell's values scatter about the glass's.", "atoms_in_the_cell": {"Al": 24, "O": 62, "Si": 9, "Sr": 8}, "structure": {"method": "A learned potential's quench, last relaxed in r²SCAN+rVV10 by our DFT code.", "cubic_cell_side_angstrom": 11.219, "positions_angstrom": {"Al": [[3.57, 8.71, 9.49], [7.84, 8.4, 4.83], [9.62, 10.7, 9.97], [5.62, 10.66, 3.73], [10.13, 9.53, 6.72], [2.91, 3.17, 7.66], [5.25, 8.4, 1.28], [10.09, 0.76, 2.64], [9.6, 1.68, 5.65], [8.13, 3.25, 1.39], [9.99, 8.92, 2.6], [3.23, 6.96, 0.46], [3.67, 5.12, 9.8], [0.44, 4.07, 6.02], [9.51, 5.35, 10.5], [7.65, 1.28, 8.51], [5.77, 3.98, 7.8], [7.39, 2.01, 3.52], [3.43, 0.73, 10.05], [1.0, 8.34, 4.51], [10.39, 6.08, 7.67], [1.09, 4.62, 0.42], [7.87, 10.88, 5.96], [8.92, 3.87, 7.37]], "O": [[5.32, 5.52, 8.61], [2.74, 11.19, 3.52], [4.63, 10.58, 5.16], [4.74, 3.88, 10.54], [2.88, 1.76, 8.73], [7.21, 4.5, 6.84], [9.21, 4.36, 0.69], [10.64, 9.96, 8.51], [4.55, 8.08, 7.98], [7.06, 7.04, 7.58], [1.68, 7.5, 1.09], [4.62, 6.77, 1.55], [3.66, 10.45, 9.24], [2.62, 8.88, 4.96], [8.65, 9.3, 10.41], [4.55, 3.11, 6.98], [7.35, 3.73, 2.95], [10.99, 0.55, 10.39], [10.2, 7.53, 1.49], [7.95, 1.4, 5.07], [5.05, 1.19, 10.59], [2.75, 5.13, 0.22], [0.33, 1.14, 1.74], [9.38, 10.47, 2.11], [8.41, 6.64, 10.61], [8.66, 1.75, 2.18], [9.59, 4.82, 8.76], [2.73, 4.68, 8.44], [7.09, 6.77, 5.03], [2.33, 0.1, 6.12], [10.57, 1.36, 4.22], [2.9, 4.4, 3.35], [9.74, 0.03, 6.37], [0.74, 3.01, 11.08], [8.84, 2.18, 7.68], [1.84, 8.59, 8.71], [5.13, 9.72, 2.38], [0.48, 4.26, 4.32], [0.39, 9.23, 3.16], [8.48, 9.1, 6.34], [2.23, 0.78, 0.08], [6.96, 0.17, 7.37], [3.51, 6.88, 9.92], [7.1, 10.0, 4.52], [9.08, 7.98, 3.74], [9.17, 5.9, 6.42], [0.65, 5.11, 2.04], [0.14, 8.57, 6.03], [0.01, 5.93, 10.86], [6.48, 2.7, 8.94], [1.57, 2.86, 6.53], [10.03, 3.39, 6.05], [6.81, 2.75, 0.41], [0.58, 5.52, 6.92], [6.98, 8.46, 0.93], [10.57, 7.48, 8.56], [1.4, 6.65, 4.14], [6.08, 1.0, 3.06], [3.88, 8.78, 0.14], [0.15, 8.72, 10.71], [6.3, 7.9, 9.83], [8.28, 0.6, 9.96]], "Si": [[5.75, 7.15, 8.52], [1.5, 5.19, 3.43], [0.29, 8.64, 9.1], [0.2, 7.38, 0.48], [7.57, 6.11, 6.4], [0.72, 1.43, 0.19], [5.74, 2.64, 10.45], [3.0, 10.46, 4.93], [7.68, 8.05, 10.74]], "Sr": [[2.5, 7.01, 6.89], [2.22, 9.99, 1.63], [4.85, 4.45, 1.99], [7.14, 11.09, 0.92], [9.55, 5.64, 3.12], [4.58, 0.39, 7.29], [0.85, 0.76, 7.82], [1.72, 2.01, 4.01]]}}, "density": {"method": "The volume that VASP's r²SCAN+rVV10 gave after the learned potential's quench.", "known_error": "It was 4% from the measured density (root mean square) in 45 oxide glasses and dense films.", "g_per_cm3": 3.05}, "thermal_conductivity": {"method": "Calculated by the harmonic theory of Allen and Feldman, in r²SCAN+rVV10 without spin, by our plane-wave PAW DFT code. That relaxed the cell's atoms again at its volume, to 0.003 eV/Å, and found its force constants by perturbation theory, at 500 eV and Γ. They were interpolated to 4×4×4 wavevectors, with the long-ranged forces of the Born charges. A mode's diffusivity sums its couplings to the others by the heat flux, and we gave that sum's delta function a Gaussian's standard deviation of 1.3 meV, which is four spacings of the lower half of the modes. The modes have Bose–Einstein statistics, and the structure is frozen at every temperature. Anharmonicity, the long free paths of sound waves, any electrons' heat and a film's interfaces are left out.", "known_error": "It usually reads low, and it failed its check on films. For about 55 bulk oxide glasses at room temperature, it gave a median 0.8 of the measured value, and 0.65 to 1.1 for eight in ten. About a quarter of those were measured as diffusivities, which we multiplied by our own heat capacities. For 19 oxide and nitride films the median was 0.8 too, but that range was 0.5 to 1.6, and it predicted the changes between one laboratory's films no better than assuming none. In–Zn and In–Ga–Zn oxides read 0.45 to 0.75, and no oxide of Hf or Zr could be checked. Other temperatures are nearly unchecked, and the cold values can be much lower still, as Si₃N₄'s was at 100 K.", "at_300_k_w_per_m_k": 0.921, "along_x_y_and_z_at_300_k_w_per_m_k": [0.959, 0.996, 0.807], "by_temperature_w_per_m_k": {"100 K": 0.448, "150 K": 0.633, "200 K": 0.762, "250 K": 0.854, "300 K": 0.921, "400 K": 1.01, "500 K": 1.06, "600 K": 1.09}}, "dielectric_response": {"method": "Perturbation theory in r²SCAN+rVV10 by our DFT code, on a shifted 2×2×2 mesh, with the ions' part from the harmonic modes at Γ. One soft mode can dominate that part in a cell.", "known_error": "These weren't themselves checked against measurements. In 356 oxide cells both constants were a median 2% above those of a method in VASP, whose static constant erred by about 25% against measured oxides. That one was 1.6 to 1.8 times too high for five of nine films with much La or Zr, and only 0.4 to 0.6 of the four highest measured constants, those of Nb₂O₅, SrTa₂O₆, LaLuO₃ and a bismuth borate.", "electronic_dielectric_constant": 2.56, "static_dielectric_constant": 7.67, "mean_born_charges_e": {"Al": 2.6, "O": -1.76, "Si": 3.06, "Sr": 2.42}}, "run_times": ["r²SCAN+rVV10 relaxation, perturbation theory with a field and Allen–Feldman sums in our DFT code (103 atoms): 448 s on 16 vCPUs (AMD EPYC)."]}